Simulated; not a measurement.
{"formula": "Ga3AlAs4", "space_group": "P-43m", "property": "pair of antisites", "of": {"defect": "Al and Ga on each other's sites", "charge": 0}, "method": {"name": "r²SCAN supercell, relaxed in a fixed cell", "program": "dft", "known_error": "It wasn't checked against measurement; in seven tests a larger cell changed it by up to 0.34 eV, and may change it by more where the two atoms aren't neighbours or leave their sites."}, "notes": ["Two nearby atoms of unlike elements, from among Al, As and Ga, were exchanged in a supercell of 64 atoms that repeats every 11.3 Å, and all atoms were relaxed in the fixed cell.", "Only the neutral defect was calculated, though in a crystal with a gap a charged one may cost less.", "The remaining notes are on the crystal's structure and ground state.", "The gap in r²SCAN is typically 20 to 30% too narrow, by our tests."], "caution": "Some of these results are doubtful; see the notes after them.", "structure": {"cell": {"a": 5.671}, "sites": [["Ga", "3c", 0, 0.5, 0.5], ["Al", "1a", 0, 0, 0], ["As", "4e", 0.2498, 0.2498, 0.2498]], "relaxed_in": "r²SCAN", "starting_structure": "an ordered model of a disordered alloy, made by putting other elements into a structure from the Materials Project or the Crystallography Open Database and relaxing it with the learned potential PET-OMat"}, "values": {"energy_to_exchange_two_nearby_atoms_eV": -0.01}, "ground_state": {"method": "r²SCAN", "program": "dft", "energy_above_hull_meV_per_atom": 3, "magnetic_order": "none"}, "notes_on_the_results": {"notes": ["The cheapest pair is Al–Ga (4.01 Å), whose exchange takes −0.01 eV. Since that is below zero, the crystal is lower with some atoms exchanged than in this order.", "The mean distance to the atoms that were nearest to each site goes from 2.45 to 2.45 Å with Ga on Al's site (4 As) and from 2.46 to 2.46 Å with Al on Ga's site (4 As).", "The crystal's gap in r²SCAN is 1.30 eV, and the swap leaves no level deep in it, and no free electrons or holes.", "A learned potential (PET-OMat) gave DFT its first guess, and found no other low minimum by pushing the atoms around this pair, leaving aside any in which it goes back. Further pairs were relaxed only with that potential, which puts As–Ga (2.46 Å) and Al–As (2.45 Å) higher, though it can misrank them."]}, "run_times": {"this_property": ["The learned potential PET-OMat, relaxations of a supercell with an antisite pair (64 atoms, 3 defect positions): 23 s on 16 vCPUs (AMD EPYC).", "r²SCAN relaxation in a fixed cell, 2 runs (64 atoms, 4 k-points, 3 steps): 13 to 21 s each on 16 vCPUs (AMD EPYC).", "r²SCAN single point, 3 runs (64 atoms): from 25 s (4 k-points, spin-polarised) to 69 s (3×3×3 k-mesh) on 16 vCPUs (AMD EPYC), summing to 2.1 min.", "r²SCAN single point, 2 runs (8 atoms): 6 s (32 k-points) and 9 s (6×6×6 k-mesh) on 4 vCPUs (AMD EPYC).", "Together these used 49 vCPU-minutes.", "Its runs, timed or not, include those on the perfect crystal."]}}